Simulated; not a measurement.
{"formula": "La4Ag3Au", "space_group": "Pm", "property": "orbital make-up of the electronic states", "method": {"name": "r²SCAN, with Löwdin's projections of the states", "program": "our DFT code", "known_error": "In our tests on 61 crystals, our DFT code and VASP agreed within 0.05 eV on a centre and 1 point on a share nine times in ten, but another choice of orbitals often changes a share by 10 to 60% of itself, and typically moves a centre by 0.1 eV, or by 0.3 for an early metal's d and 0.7 for a metal's p."}, "notes": ["Our DFT code projects the states on free atoms' orbitals, made orthogonal by Löwdin's method, and our own script averages over energy, so counts and shares are approximate.", "A shell's centre is the mean energy of the middle 80% of its filled states, over all its element's atoms, and its marks are the means around their 10% and 90% points. Its count includes its share of the bonds, so a formally empty shell has one too.", "Energies are from the Fermi level, and states are counted down to −12 eV, or −17 for La 5d. A shell may have gaps between its marks, so its centre is a mean and needn't be a level. Weight in a distant band can pull a mark far out, and the centre too.", "Densities of states are of both spins, and are converged to about 5%, except beside narrow peaks and in dips. Those at the Fermi level are averaged over about 0.1 eV, so beside a steep edge they take in its tail.", "The rest of the states lies in shells that aren't named, such as most elements' outer s, or in no orbital, as between the atoms. Most metals' empty p shells aren't projected on, so their neighbours' counts and shares take in part of that weight.", "The d shell of La is wide enough to take in part of the neighbours' states, so its weight in the filled states and at the Fermi level can be too high.", "The f shell of La is empty in the free atom, so its count is mixed in from other states, and its weight in the filled states and at the Fermi level depends much on the projection.", "These states are calculated without spin–orbit coupling, which would split Au 5d."], "structure": {"cell": {"a": 5.964, "b": 4.941, "c": 7.703, "beta": 89.96}, "sites": [["La", "1a", 0, 0, 0], ["La", "1a", 0.2136, 0, 0.5105], ["La", "1b", 0.4825, 0.5, 0.136], ["La", "1b", 0.7199, 0.5, 0.6434], ["Ag", "1a", 0.5011, 0, 0.8601], ["Ag", "1a", 0.7164, 0, 0.3558], ["Ag", "1b", 0.98, 0.5, 0.2838], ["Au", "1b", 0.2181, 0.5, 0.7803]], "relaxed_in": "r²SCAN", "starting_structure": "a calculated one from the Open Quantum Materials Database"}, "values": {"filled_shells": {"La 5d": {"electrons_per_atom": 2.3, "centre_eV": -1.72, "lower_mark_eV": -5.2, "upper_mark_eV": -0.2}, "La 4f": {"electrons_per_atom": 0.1, "centre_eV": -1.86, "lower_mark_eV": -5.4, "upper_mark_eV": -0.1}, "Ag 4d": {"electrons_per_atom": 9.7, "centre_eV": -5.3, "lower_mark_eV": -5.8, "upper_mark_eV": -4.7}, "Au 5d": {"electrons_per_atom": 9.5, "centre_eV": -5.01, "lower_mark_eV": -5.7, "upper_mark_eV": -4.6}}, "states_at_the_fermi_level_per_eV_per_atom": 0.65, "mean_states_per_eV_per_atom_in_ranges_from_the_fermi_level": {"−1.5 to 0 eV": 0.66, "−0.3 to 0 eV": 0.85, "0 to 0.3 eV": 0.86, "0 to 1.5 eV": 1.33}, "shares_at_the_fermi_level_percent": {"La 5d": 70, "La 4f": 8, "Ag 4d": 2, "Au 5d": 1, "the rest": 19}, "states_at_the_fermi_level_per_eV_per_atom_of_its_element": {"La 5d": 0.91, "La 4f": 0.1, "Ag 4d": 0.035, "Au 5d": 0.052}}, "ground_state": {"method": "r²SCAN", "program": "our DFT code", "energy_above_hull_meV_per_atom": 0, "magnetic_order": "none"}, "notes_on_the_results": {"notes": ["Within 1.5 eV of the Fermi level the density of states, per eV and atom and averaged over about 0.1 eV, is highest (1.93) at the upper end of that range. Within 1.5 eV of the Fermi level it is lowest (0.13) at the lower end of that range."]}, "run_times": {"this_property": ["Our DFT code, r²SCAN single point with density of states (8 atoms, 210 k-points, 1,287-point k-mesh for the density of states): 60 s on 16 vCPUs (AMD EPYC)."]}}